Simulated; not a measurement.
{"title": "The residual resistivity of Ni2Si (δ phase) with O between the sites, 12.0 for each 100 of all its sites", "composition, at.%": {"Si": 29.8, "Ni": 59.5, "O": 10.7}, "the perfect crystal": "Ni2Si (δ phase), Pnma (62)", "series": ["The residual resistivity of Ni2Si (δ phase) with O between the sites", "The residual resistivity of Ni2Si (δ phase) with defects, about 12 for each 100 of all the crystal's sites", "The residual resistivity of conductors with O between the sites, about 12 for each 100 of all the crystal's sites"], "method": "The Kubo–Greenwood formula, summed by our own script on the levels and velocities of plane-wave PAW DFT in VASP 6.6.1, in r²SCAN, PBEsol and LDA, all on structures that PBEsol relaxed at 520 eV on 2×2×2 k-points. Each method has one self-consistent run on each cell, on 8 other inequivalent k-points, at 400 eV, with a Gaussian smearing of 0.1 eV and the PBE PAW datasets O, Si and Ni. These cells have no spin, since PBEsol, begun with parallel moments, had kept none over 0.15 μB by the end of its relaxation, though its iterations can lose weak ones. A periodic cell conducts perfectly by itself, so each one's conductivity, as a mean over directions, was summed with an added scattering rate η of 0.1 to 0.5 eV (a Lorentzian's half width), and fitted to 1/(ρ + aη) + cη. The result is the cells' mean ρ, and the extrapolation is our own. The atoms are at rest, so it leaves out phonons, as well as grain boundaries, surfaces, spin–orbit coupling and localisation beyond the cell.", "structures found by": "Three supercells of different shapes each had 64 Si and 128 Ni sites. In each, 23 O atoms were put at random, but at least 2.45 Å apart, on images of one place. That place is the lowest that the learned potential PET-MAD found for a lone one, by relaxing it from 8 holes and points between neighbours. Each cell was shaken and relaxed on PET-MAD, and PBEsol then relaxed its atoms and its cell. The disorder is frozen in, and wasn't annealed. We didn't calculate whether the crystal would hold so much, or would hold it in this form, so a real film may instead have other defects, clusters or a second phase.", "our tests": "We compared about 680 of our results with about 3 defects for each 100 sites, in PBEsol, with the dilute limit by another method and program, which they needn't match exactly. In hosts with ample carriers, about 530 defects with no spin gave a median of 0.99 times that limit, with four fifths between 0.78 and 1.22 times, and all between 0.3 and 2.5. Another 70 weak scatterers, whose limit is under 5 µΩ·cm, gave 0.8 to 2.3 times, and 34 that were run with spin 0.2 to 1.9. In semimetals and other hosts with few carriers, 46 gave 0.1 to 3.3 times. That leaves out the cases that we call unresolved and ten whose guests lay in another place, and no larger amount was compared. The functionals share these errors, so their spread is no bound on them.", "lab check": "This method narrowly passed its lab check on crystals. r²SCAN (or PBEsol, for three with moments) was off by a factor of 1.32 on average, where our limit for passing is 1.35, against the measured residual resistivities of 21 crystals with 2 to 26% of vacancies or solutes. It gave 0.6 to 1.3 times the measured value, but 3.5 times for one nitride whose perfect crystal is unstable. It put in the right order all ten pairs that differ only in amount, and whose measured values differ by over 20%. None had interstitials or exchanged atoms, and none was of NiAl, TiN, Ru, Mo, Rh or Ir.", "doubts": ["Some of these results are doubtful; see the notes after them."], "results": {"r²SCAN": {"the residual resistivity, in µΩ·cm": 192, "the same from each cell alone, µΩ·cm": [197, 201, 178], "the same from η of 0.2 to 0.6 eV, µΩ·cm": 193, "the same for the perfect crystal, which should give zero, µΩ·cm": 4.5, "states at the Fermi level, per eV and atom": 0.37, "the perfect crystal's states there": 0.47}, "PBEsol": {"the residual resistivity, in µΩ·cm": 189, "the same from each cell alone, µΩ·cm": [193, 199, 176], "the same from η of 0.2 to 0.6 eV, µΩ·cm": 190, "the same for the perfect crystal, which should give zero, µΩ·cm": 4.8, "states at the Fermi level, per eV and atom": 0.39, "the perfect crystal's states there": 0.49}, "LDA": {"the residual resistivity, in µΩ·cm": 188, "the same from each cell alone, µΩ·cm": [192, 198, 174], "the same from η of 0.2 to 0.6 eV, µΩ·cm": 189, "the same for the perfect crystal, which should give zero, µΩ·cm": 4.8, "states at the Fermi level, per eV and atom": 0.39, "the perfect crystal's states there": 0.49}}, "the methods' range, as % of their mean": 2, "the resistivity over the number of defects for each 100 of all the sites, µΩ·cm": {"r²SCAN": 16, "PBEsol": 16, "LDA": 16}, "each element's rough share of the states at the Fermi level within the atoms' spheres, in r²SCAN, %": {"Si": 6, "Ni": 90, "O": 4}, "the relaxed cells, in PBEsol": {"density, g/cm³": 7.12, "the perfect crystal's density, g/cm³": 7.58, "swelling over the perfect crystal with as many sites, % by volume (unsure by 0.5 points or more)": 10.6, "a guest's mean number of host atoms within 1.25 times its distance from the second nearest": {"Si": 2.0, "Ni": 2.3}, "the largest principal strain of any cell against the perfect crystal, at equal volumes, % (unsure by up to 2 points)": 5.3, "rms move of the atoms from their sites, Å": 0.28, "shortest and typical distance from an atom of the first element to the nearest of the second, Å": {"O–O": [2.78, 3.36], "O–Si": [1.72, 1.75], "O–Ni": [1.93, 2.01], "Si–Si": [2.86, 3.11], "Si–Ni": [2.17, 2.24], "Ni–Ni": [2.36, 2.47]}}, "the first cell": {"vectors, Å": [[-10.46, -3.804, -7.443], [-10.404, 3.564, 7.493], [0.158, 10.859, -7.367]], "atoms, Å": [["O", -15.39, 8.85, -7.24], ["O", -10.63, -0.56, -7.55], ["O", -10.09, 7.46, -7.29], ["O", -13.32, -0.54, -3.62], ["O", -4.95, 3.91, -7.27], ["O", -13.26, 3.62, -3.4], ["O", -17.99, 3.5, -3.83], ["O", -8.1, 10.81, -3.25], ["O", -10.56, 5.42, -0.02], ["O", -10.47, 10.4, -7.62], ["O", -10.35, 8.98, 0.17], ["O", -17.86, 7.2, -3.98], ["O", -12.69, 11.15, -3.59], ["O", -10.18, -3.37, -7.33], ["O", -4.91, 5.31, 0.23], ["O", -12.6, 3.33, 3.43], ["O", -10.1, 3.57, -7.12], ["O", -7.91, 5.39, -3.49], ["O", -12.72, 7.31, -11.34], ["O", -5.34, 6.79, -7.51], ["O", -13.03, 6.73, -3.74], ["O", -15.73, 1.69, -0.07], ["O", -7.95, 6.83, -11.04], ["Si", -11.37, 0.69, 0.88], ["Si", -4.14, 9.8, -8.1], ["Si", -13.95, 11.69, -4.67], ["Si", -11.69, 2.61, 4.73], ["Si", -11.59, 4.37, 0.9], ["Si", -4.23, 2.68, -0.77], ["Si", -14.08, 4.32, 3.15], ["Si", -1.68, 2.57, -2.93], ["Si", -11.55, 7.81, -6.42], ["Si", -14.27, 9.99, -0.84], ["Si", -13.89, 8.12, -4.43], ["Si", -11.98, 9.67, -2.88], ["Si", -6.15, 0.91, -6.56], ["Si", -9.27, 2.55, -0.76], ["Si", -8.66, 0.78, -4.44], ["Si", -6.7, 2.68, -2.84], ["Si", -6.07, 0.83, 0.82], ["Si", -9.23, 13.62, -0.79], ["Si", -8.68, 11.74, -4.61], ["Si", -6.87, 2.66, 4.56], ["Si", -6.32, 4.39, -6.33], ["Si", -9.24, 6.24, -0.83], ["Si", -8.83, 4.39, -4.58], ["Si", -6.56, 6.25, -2.77], ["Si", -6.25, 4.43, 0.96], ["Si", -19.57, 2.61, -0.94], ["Si", -8.72, 4.57, 2.97], ["Si", -17.1, 2.5, -2.71], ["Si", -6.08, 8.05, -6.45], ["Si", -9.14, 9.92, -0.74], ["Si", -8.63, 8.11, -4.42], ["Si", -6.71, 9.85, -2.79], ["Si", -16.64, 4.23, -6.59], ["Si", -9.4, 2.44, -8.24], ["Si", -8.97, 8.16, 2.97], ["Si", -17.12, 6.17, -2.72], ["Si", -16.78, 7.94, -6.59], ["Si", -9.38, 6.14, -8.27], ["Si", -19.46, 7.87, -4.36], ["Si", -6.54, 6.23, -10.24], ["Si", -11.72, -2.98, -6.57], ["Si", -14.41, 9.77, -8.38], ["Si", -3.75, 11.63, -4.61], ["Si", -11.76, -1.0, -2.88], ["Si", -11.48, 8.02, 1.14], ["Si", -4.08, 6.29, -0.94], ["Si", -3.47, 4.46, -4.45], ["Si", -1.64, 6.31, -2.84], ["Si", -11.41, 0.77, -6.59], ["Si", -14.31, 2.58, -0.71], ["Si", -14.16, 0.75, -4.5], ["Si", -11.82, 2.54, -3.03], ["Si", -11.24, 11.78, 0.91], ["Si", -14.67, 6.12, -8.22], ["Si", -3.57, 8.14, -4.45], ["Si", -11.99, 6.16, -10.21], ["Si", -11.66, 4.24, -6.63], ["Si", -14.56, 6.24, -0.76], ["Si", -14.16, 4.41, -4.67], ["Si", -11.82, 6.16, -2.62], ["Si", -16.68, 0.7, 1.0], ["Si", -8.88, 9.98, -8.24], ["Si", -8.69, 8.1, -12.0], ["Si", -6.92, -1.1, -2.91], ["Ni", -10.54, 11.78, -1.33], ["Ni", -15.21, 2.81, 1.94], ["Ni", -13.39, 11.83, -1.8], ["Ni", -12.72, 2.4, 1.73], ["Ni", -10.84, 11.76, -4.17], ["Ni", -4.64, -0.95, -3.05], ["Ni", -13.56, 0.53, 0.45], ["Ni", -1.83, 9.94, -7.97], ["Ni", -10.87, 4.48, 5.65], ["Ni", -4.81, 2.46, -5.49], ["Ni", -3.09, 0.81, -1.96], ["Ni", -12.69, 6.14, 2.28], ["Ni", -10.95, 4.47, 3.1], ["Ni", -4.26, 2.61, -3.13], ["Ni", -13.89, 4.46, 0.65], ["Ni", -1.99, 2.51, -0.6], ["Ni", -10.83, 7.94, -1.68], ["Ni", -15.01, 9.94, -5.58], ["Ni", -13.44, 8.16, -1.85], ["Ni", -12.37, 9.63, -5.42], ["Ni", -10.9, 8.06, -4.25], ["Ni", -14.77, 9.82, -3.06], ["Ni", -13.72, 7.82, -6.74], ["Ni", -12.09, 9.99, -0.53], ["Ni", -5.5, 0.87, -1.52], ["Ni", -9.94, 2.34, -5.59], ["Ni", -7.99, 0.85, -2.07], ["Ni", -7.37, 2.67, -5.16], ["Ni", -6.15, 0.81, -4.03], ["Ni", -9.33, 2.61, -3.22], ["Ni", -8.4, 0.83, -6.77], ["Ni", -6.77, 2.66, -0.38], ["Ni", -16.08, 7.78, -9.17], ["Ni", -10.08, 2.57, 1.43], ["Ni", -8.03, 11.93, -1.67], ["Ni", -7.49, 2.64, 2.27], ["Ni", -5.91, 11.64, -4.26], ["Ni", -9.44, 2.72, 4.18], ["Ni", -8.31, 0.85, 0.54], ["Ni", -17.49, 9.95, -7.89], ["Ni", -5.57, 4.37, -1.76], ["Ni", -9.85, 6.19, -5.59], ["Ni", -8.16, 4.27, -1.78], ["Ni", -7.26, 6.35, -5.43], ["Ni", -5.7, 4.41, -4.2], ["Ni", -9.67, 6.27, -3.06], ["Ni", -8.43, 4.53, -6.8], ["Ni", -7.05, 6.21, -0.56], ["Ni", -15.97, 0.52, -1.79], ["Ni", -9.95, 6.41, 1.89], ["Ni", -18.59, 0.79, -2.17], ["Ni", -7.33, 6.16, 1.93], ["Ni", -16.46, 0.69, -4.19], ["Ni", -9.79, 6.32, 4.38], ["Ni", -8.45, 4.35, 0.65], ["Ni", -17.44, 2.73, -0.46], ["Ni", -5.47, 8.03, -1.43], ["Ni", -9.7, 9.89, -5.52], ["Ni", -8.05, 8.09, -2.06], ["Ni", -7.17, 9.87, -5.39], ["Ni", -6.05, 8.04, -4.06], ["Ni", -9.78, 9.82, -2.92], ["Ni", -8.28, 8.21, -6.81], ["Ni", -6.88, 9.9, -0.44], ["Ni", -15.86, 4.41, -1.38], ["Ni", -10.03, 10.04, 1.98], ["Ni", -18.62, 4.5, -1.92], ["Ni", -17.92, 5.92, -5.51], ["Ni", -16.3, 4.49, -4.14], ["Ni", -9.82, 2.53, -10.52], ["Ni", -8.45, 7.94, 0.57], ["Ni", -7.14, 2.63, -7.93], ["Ni", -16.13, 7.99, -1.71], ["Ni", -9.94, 6.09, -12.98], ["Ni", -8.37, 4.31, -9.35], ["Ni", -17.7, 9.71, -5.46], ["Ni", -16.12, 8.08, -4.3], ["Ni", -9.79, 6.07, -10.53], ["Ni", -19.15, 7.94, -6.78], ["Ni", -7.17, 6.17, -8.04], ["Ni", -10.84, 7.95, -9.24], ["Ni", -4.87, 2.69, 1.59], ["Ni", -13.56, 7.83, -9.31], ["Ni", -12.51, -1.14, -5.53], ["Ni", -10.87, 8.11, -11.7], ["Ni", -15.12, -1.35, -3.25], ["Ni", -3.57, 0.81, 0.51], ["Ni", -12.24, 9.54, -8.03], ["Ni", -10.88, 0.85, -9.1], ["Ni", -4.68, 6.29, -5.54], ["Ni", -2.93, 4.45, -2.1], ["Ni", -2.18, 6.3, -5.17], ["Ni", -11.32, 8.03, 3.4], ["Ni", -4.31, 6.28, -3.16], ["Ni", -13.59, 8.31, 0.7], ["Ni", -12.39, 2.46, -7.98], ["Ni", -10.65, 0.91, -1.88], ["Ni", -15.23, 2.65, -5.53], ["Ni", -13.3, 0.93, -1.96], ["Ni", -12.57, 2.4, -5.42], ["Ni", -11.03, 0.73, -4.26], ["Ni", -14.94, 2.5, -3.03], ["Ni", -13.64, 0.56, -6.82], ["Ni", -11.95, 2.53, -0.53], ["Ni", -10.93, 4.39, -9.08], ["Ni", -4.69, 9.76, -5.8], ["Ni", -13.4, 4.37, -9.62], ["Ni", -2.07, 9.85, -5.52], ["Ni", -11.45, 4.35, -11.54], ["Ni", -4.51, 9.83, -3.15], ["Ni", -3.11, 8.03, -6.75], ["Ni", -12.38, 6.06, -7.97], ["Ni", -10.74, 4.19, -1.86], ["Ni", -15.37, 6.13, -5.94], ["Ni", -13.27, 4.55, -1.7], ["Ni", -12.59, 5.91, -5.54], ["Ni", -11.04, 4.36, -4.34], ["Ni", -14.91, 6.18, -3.04], ["Ni", -13.99, 4.24, -7.0], ["Ni", -12.37, 6.42, -0.34], ["Ni", -5.61, 8.09, -9.2], ["Ni", -9.83, -0.91, -5.64], ["Ni", -8.17, 8.12, -9.28], ["Ni", -7.35, -1.03, -5.25], ["Ni", -16.09, 11.67, -4.17], ["Ni", -9.43, -0.99, -3.18], ["Ni", -18.82, 0.97, 0.6], ["Ni", -6.59, 9.86, -7.83]]}, "notes_on_the_results": {"doubts": ["A cell changed its shape by 5%, which a film's surroundings might not allow.", "A relaxation stopped early, with forces of up to 0.17 eV/Å and pressures of up to 0.5 GPa."]}, "run_times": ["relaxations with the learned potential PET-MAD, and not DFT, 5 runs (61 to 215 atoms): 76 to 120 s each on 4 vCPUs (AMD EPYC).", "PBEsol test for moments, in VASP, 4 runs (192 to 215 atoms): 1,002 to 2,648 s each on 32 vCPUs (AMD EPYC, Intel Xeon).", "PBEsol relaxation, in VASP, 11 runs (192 to 215 atoms): 1,085 to 10,507 s each on 32 vCPUs (AMD EPYC, Intel Xeon).", "r²SCAN single point with optical matrix elements, in VASP, 6 runs (192 to 215 atoms): 1,732 to 6,234 s each on 32 vCPUs (AMD EPYC, Intel Xeon).", "PBEsol single point with optical matrix elements, in VASP, 6 runs (192 to 215 atoms): 1,076 to 4,341 s each on 32 vCPUs (AMD EPYC, Intel Xeon).", "LDA single point with optical matrix elements, in VASP, 6 runs (192 to 215 atoms): 1,656 to 3,470 s each on 32 vCPUs (AMD EPYC)."]}